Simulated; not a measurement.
{"material": "Ag(111) on SiO₂(101) (α-cristobalite structure)", "family": "metal films on oxides and halides", "design": {"metal": "Ag(111)", "substrate": "cristobalite-SiO2(101)"}, "interface": "Ag(111) on SiO₂(101) (α-cristobalite structure)", "metal_structure": "fcc", "model": "A clean film on a clean face, at 0 K. It is strained to a common cell with at least six of its atoms to a layer, and never to a smaller one or a multiple of that, even where the two lattices match, so it usually meets the face at many different sites. The work of adhesion is the work to part them, or twice the metal's surface energy if that is less. The contact angle follows from it by the Young–Dupré equation.", "method": "r²SCAN+rVV10 with PAW, in the DFT code. The learned potential PET-MAD searched for the face's reconstruction and the film's placing, and DFT relaxed the lowest that it found, with the ceramic's lower half held and the film's outer layers rigid. There is no dipole correction. The search had left different reconstructions on the slab's top and its underside, and the film was laid on each. The first is the top's, and the second is the underside's, copied to the top. The work is counted from the more stable interface, which is the second, to the lower of the two bare slabs and of the two free films. The structures, the distances and the work before the sides relax are that interface's. The ceramic's surface energy is that of a slab with the lower of those two reconstructions on both sides, by r²SCAN+rVV10, with its own PAW datasets and a smooth cutoff centred on 540 eV. The metal's surface energy is for the film's own strain, by r²SCAN+rVV10, with its own PAW datasets and a smooth cutoff centred on 420 eV. The crystal was strained in the plane as the film is, and its planes' spacing was relaxed. A slab of eight such planes, with one cell in the plane and so no room to reconstruct, was relaxed along its normal, and counted from that crystal. Left free, its planes had moved sideways by under 0.5 Å. With no strain that method gives 1.20 J/m², against 1.24 at 450 eV in the DFT code. Each material's crystal and the ceramic's surface energy were calculated once beforehand, and aren't among this design's timed runs. The crystals are from the DFT code.", "check_against_measurements": {"summary": "The work of adhesion was compared with published wetting, mostly read at second hand (Harding 1970, Ogino 1973, Li 1992, Gladkikh 2015, and others). Nearly all is of liquid drops, whose works were divided by 0.78, the median ratio of the liquids' measured tensions to the calculated surface energies. On 46 pairs, changes were 0.73 J/m² off, against 0.84 for predicting none, but changes of substrate alone were no better than predicting none, and Fe, Co and Ni on silica came out about 1 J/m² too low. So the least change is supported only for a change of metal. A single contact angle, fitted to all pairs, does better, at 0.60. Pairs that reacted in the laboratory were left out, though some are allowed here, such as Ti on MgO. The angle was not scored, and the height and the barrier are unchecked. Three pairs that were found later, on Y₂O₃ and BaTiO₃, were missed by 0.4 to 0.6 J/m², and leave those figures nearly as they are. Only 16 of the listed crystals were compared, so the rest are unchecked, as are films of Sb, Bi and compounds.", "properties": {"work of adhesion": {"bar": "missed, with an error in a change of 0.73 J/m² where at most 0.45 was allowed, and 73% of signs right where 80% were needed", "least_change_taken_as_resolved": "0.8 J/m²"}}, "failed": {"a work of adhesion's change between two substrates": "an error in a change of 0.68 J/m², against a bar of 0.45 and 0.60 for predicting no change"}}, "caution": "Some of these results are doubtful; see the notes after them.", "work_of_adhesion_J_per_m2": null, "work_to_part_J_per_m2": null, "work_to_part_before_sides_relax_J_per_m2": null, "work_to_part_by_PET_MAD_J_per_m2": null, "given_back_as_sides_relax_J_per_m2": null, "contact_angle_degrees": null, "metal_surface_energy_J_per_m2": 1.2, "ceramic_surface_energy_mean_of_both_faces_J_per_m2": 0.78, "first_layer_above_highest_ceramic_atom_angstrom": null, "first_layer_to_nearest_ceramic_atom": null, "in_the_top_angstrom_of_a_cell_of_the_bare_face": "1 O, for the reconstruction under the film", "area_angstrom2": 40.8, "film_principal_strains": [-0.0189, -0.0358], "angle_as_laid_between_film_shortest_in_plane_bond_and_face_shortest_repeat_degrees": 29.6, "k_mesh": [5, 3, 1], "electron_barrier_with_HSE06_edges_eV": null, "ceramic_HSE06_gap_on_its_mesh_eV": 7.63, "barrier_range_over_the_middle_atoms_eV": null, "barrier_definition": "The bulk's HSE06 conduction edge, lined up on the electrostatic potential at the slab's middle atoms, less the slab's r²SCAN+rVV10 Fermi level. The range is the span of those atoms' line-ups. That span is between single sites of a thin, relaxed slab, and isn't the mean's error. In 173 test designs the innermost atoms alone moved the mean by at most about 0.25 eV.", "crystals": ["SiO₂ is indexed in P41212, with a = 4.897 Å, c = 6.746 Å, as DFT relaxed it. It started from the Crystallography Open Database's entry 9009686, which PET-MAD relaxed first."], "structure_relaxed_by_PET_MAD": {"cell_angstrom": [[0.0, 4.897, 0.0], [-8.336, 0.0, 0.0], [0.0, 0.0, 36.232]], "elements": ["O", "O", "Si", "O", "Si", "O", "O", "Si", "O", "Si", "O", "O", "O", "O", "Si", "O", "Si", "O", "O", "Si", "O", "Si", "O", "O", "O", "O", "Si", "O", "Si", "O", "O", "Si", "O", "Si", "O", "O", "O", "O", "Si", "O", "Si", "O", "O", "Si", "O", "Si", "O", "O", "Ag", "Ag", "Ag", "Ag", "Ag", "Ag", "Ag", "Ag", "Ag", "Ag", "Ag", "Ag", "Ag", "Ag", "Ag", "Ag", "Ag", "Ag", "Ag", "Ag", "Ag", "Ag", "Ag", "Ag"], "positions_angstrom": [[-5.527, 2.805, 5.5], [-7.74, 1.498, 6.55], [-0.417, 0.959, 7.697], [-0.844, 4.324, 7.425], [-4.929, 3.761, 6.72], [-5.401, 0.38, 6.678], [-5.673, 2.808, 7.857], [-6.161, 1.785, 6.639], [-1.748, 1.863, 7.692], [-2.122, 3.423, 7.845], [-3.333, 3.756, 6.838], [-7.99, 1.087, 9.103], [-2.543, 3.732, 9.364], [-5.753, 1.016, 10.438], [-7.338, 0.741, 10.53], [-7.6, 4.087, 10.88], [-2.906, 3.867, 10.928], [-3.278, 0.513, 11.217], [-4.184, 2.96, 11.312], [-4.594, 1.408, 11.488], [-8.035, 1.65, 11.67], [-0.061, 3.191, 11.965], [-1.648, 3.438, 11.833], [-5.132, 1.152, 12.998], [-7.963, 3.583, 13.473], [-3.075, 1.0, 14.642], [-4.662, 0.768, 14.482], [-5.007, 4.118, 14.793], [-0.16, 3.857, 14.966], [-0.557, 0.509, 15.181], [-1.464, 2.966, 15.312], [-1.83, 1.418, 15.563], [-5.452, 1.659, 15.578], [-5.727, 3.209, 15.912], [-7.308, 3.483, 15.996], [-2.202, 1.263, 17.135], [-5.112, 3.558, 17.368], [-1.47, 1.301, 19.687], [-2.658, 0.97, 18.636], [-3.031, 4.312, 18.825], [-6.952, 4.234, 19.836], [-7.458, 0.374, 18.647], [-7.746, 2.847, 19.846], [-8.212, 1.33, 19.767], [-3.938, 1.875, 19.05], [-4.359, 3.407, 18.767], [-5.38, 3.936, 19.928], [-7.575, 0.374, 20.989], [-4.81, 5.423, 23.505], [-3.429, 2.975, 23.479], [-7.597, 5.423, 23.474], [-6.198, 2.97, 23.528], [-10.385, 5.426, 23.482], [-8.995, 2.974, 23.514], [-4.816, 2.149, 25.953], [-3.428, 4.596, 25.947], [-7.599, 2.141, 25.934], [-6.213, 4.6, 25.938], [-10.378, 2.148, 25.947], [-8.984, 4.6, 25.931], [-4.819, 3.764, 28.379], [-3.43, 1.316, 28.379], [-7.598, 3.764, 28.379], [-6.208, 1.316, 28.379], [-10.376, 3.764, 28.379], [-8.987, 1.316, 28.379], [-4.819, 5.397, 30.732], [-3.43, 2.948, 30.732], [-7.598, 5.397, 30.732], [-6.208, 2.948, 30.732], [-10.376, 5.397, 30.732], [-8.987, 2.948, 30.732]]}, "structure_relaxed_by_DFT": {"cell_angstrom": [[0.0, 4.897, 0.0], [-8.336, 0.0, 0.0], [0.0, 0.0, 36.232]], "elements": ["O", "O", "Si", "O", "Si", "O", "O", "Si", "O", "Si", "O", "O", "O", "O", "Si", "O", "Si", "O", "O", "Si", "O", "Si", "O", "O", "O", "O", "Si", "O", "Si", "O", "O", "Si", "O", "Si", "O", "O", "O", "O", "Si", "O", "Si", "O", "O", "Si", "O", "Si", "O", "O", "Ag", "Ag", "Ag", "Ag", "Ag", "Ag", "Ag", "Ag", "Ag", "Ag", "Ag", "Ag", "Ag", "Ag", "Ag", "Ag", "Ag", "Ag", "Ag", "Ag", "Ag", "Ag", "Ag", "Ag"], "positions_angstrom": [[-5.527, 2.805, 5.5], [-7.74, 1.498, 6.55], [-0.417, 0.959, 7.697], [-0.844, 4.324, 7.425], [-4.929, 3.761, 6.72], [-5.401, 0.38, 6.678], [-5.673, 2.808, 7.857], [-6.161, 1.785, 6.639], [-1.748, 1.863, 7.692], [-2.122, 3.423, 7.845], [-3.333, 3.756, 6.838], [-7.99, 1.087, 9.103], [-2.543, 3.732, 9.364], [-5.753, 1.016, 10.438], [-7.338, 0.741, 10.53], [-7.6, 4.087, 10.88], [-2.906, 3.867, 10.928], [-3.278, 0.513, 11.217], [-4.184, 2.96, 11.312], [-4.594, 1.408, 11.488], [-8.035, 1.65, 11.67], [-0.061, 3.191, 11.965], [-1.648, 3.438, 11.833], [-5.145, 1.145, 12.986], [-7.958, 3.583, 13.465], [-3.076, 1.009, 14.598], [-4.665, 0.76, 14.475], [-5.002, 4.106, 14.772], [-0.157, 3.856, 14.965], [-0.563, 0.509, 15.153], [-1.463, 2.962, 15.294], [-1.839, 1.414, 15.549], [-5.46, 1.651, 15.562], [-5.717, 3.204, 15.911], [-7.3, 3.486, 15.983], [-2.238, 1.245, 17.1], [-5.081, 3.548, 17.346], [-1.446, 1.319, 19.624], [-2.656, 0.958, 18.628], [-3.01, 4.293, 18.797], [-6.942, 4.257, 19.813], [-7.433, 0.394, 18.608], [-7.733, 2.869, 19.762], [-8.188, 1.347, 19.736], [-3.943, 1.857, 19.026], [-4.347, 3.397, 18.768], [-5.371, 3.948, 19.898], [-7.569, 0.393, 20.952], [-4.808, 5.43, 23.506], [-3.426, 2.982, 23.488], [-7.595, 5.43, 23.537], [-6.197, 2.978, 23.543], [-10.381, 5.431, 23.496], [-8.992, 2.98, 23.534], [-4.813, 2.141, 25.918], [-3.428, 4.587, 25.912], [-7.598, 2.144, 25.919], [-6.206, 4.596, 25.918], [-10.38, 2.142, 25.915], [-8.988, 4.596, 25.914], [-4.819, 3.753, 28.314], [-3.43, 1.305, 28.314], [-7.598, 3.753, 28.314], [-6.209, 1.305, 28.314], [-10.376, 3.753, 28.314], [-8.987, 1.305, 28.314], [-4.819, 5.386, 30.667], [-3.43, 2.937, 30.667], [-7.598, 5.386, 30.667], [-6.209, 2.937, 30.667], [-10.376, 5.386, 30.667], [-8.987, 2.937, 30.667]]}, "notes_on_the_results": {"warnings": ["The face's reconstructions come from short searches, so the film or the bare face may prefer yet another.", "To fit the cell, the film's area is reduced by over 5%. The metal's surface energy is that strained film's. The comparison with measurements used unstrained ones, so it doesn't test this one."], "why_null": "Values of work_of_adhesion_J_per_m2, work_to_part_J_per_m2, work_to_part_before_sides_relax_J_per_m2, work_to_part_by_PET_MAD_J_per_m2, given_back_as_sides_relax_J_per_m2, contact_angle_degrees, first_layer_above_highest_ceramic_atom_angstrom, first_layer_to_nearest_ceramic_atom, electron_barrier_with_HSE06_edges_eV and barrier_range_over_the_middle_atoms_eV that aren't known to be sound are left out."}, "run_times": ["search of a film's placings with PET-MAD (72 atoms): 45 s on 16 vCPUs (AMD EPYC).", "r²SCAN+rVV10 relaxation of a slab, 5 runs (24 to 72 atoms): 34 to 154 s each on 16 vCPUs (AMD EPYC, Intel Xeon).", "r²SCAN+rVV10 single point of a bare slab, 2 runs (48 atoms): 33 to 39 s each on 16 vCPUs (Intel Xeon).", "r²SCAN+rVV10 single point of a bare film in the DFT code, 2 runs (24 atoms): 29 to 38 s each on 16 vCPUs (Intel Xeon).", "r²SCAN+rVV10 single point of a joined cell, 2 runs (72 atoms): 62 to 150 s each on 16 vCPUs (Intel Xeon).", "r²SCAN+rVV10 single point of a crystal (12 atoms): 40 s on 16 vCPUs (Intel Xeon).", "HSE06 single point of a crystal (12 atoms): 16 s on 16 vCPUs (Intel Xeon).", "search of a film's placings with PET-MAD (72 atoms): 52 s on 16 vCPUs (AMD EPYC).", "r²SCAN+rVV10 relaxation of a joined cell (72 atoms): 213 s on 16 vCPUs (Intel Xeon).", "r²SCAN+rVV10 relaxation of a bare slab, 2 runs (48 atoms): 52 to 106 s each on 16 vCPUs (Intel Xeon).", "r²SCAN+rVV10 relaxation of a bare film in the DFT code, 2 runs (24 atoms): 43 to 212 s each on 16 vCPUs (Intel Xeon).", "r²SCAN+rVV10 relaxation of a metal's crystal and slab, 4 runs (8 atoms): 20 to 28 s each on 16 vCPUs (AMD EPYC, Intel Xeon)."]}